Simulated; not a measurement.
{"formula": "La7Rh5", "space_group": "C2/m", "property": "relaxed structure and formation energy", "method": {"name": "r²SCAN", "program": "dft", "known_error": "On alloys and other crystals with few anions or none in our tests, it missed measured formation enthalpies by 0.05 eV per atom and volumes by 1.5% on average. Its competing phases and elements may have used any of our builds. Put on one zero, their energies agreed within 0.13 meV per atom in nine of ten, but about one magnetic run in fifty ended in another state."}, "notes": ["A learned potential took the relaxation's first steps, and DFT finished it. No distortion of lower symmetry was looked for, except any that an order of spins or orbitals brings, so the crystal may be unstable against one.", "The hull is built from a list of measured and predicted phases of these elements, in the same method. Most of those were relaxed by a learned potential and then loosely by DFT, which in a few left the potential's cell as it was.", "In our tests the cohesive energies of 22 transition metals missed by 0.4 eV per atom on average, and a compound carries its elements' errors in proportion.", "The states at the Fermi level are averaged over about 0.1 eV.", "A label such as La1 counts that element's sites, in the structure's order.", "The formation energy is relative to double hcp La and fcc Rh.", "Our list of phases has no other structure of this formula, so none was compared."], "values": {"formation_energy_eV_per_atom": -0.701, "energy_above_hull_meV_per_atom": 20, "cohesive_energy_eV_per_atom": 5.26, "band_gap_eV": 0.0, "states_at_fermi_level_per_eV_per_atom": 0.62, "unenhanced_sommerfeld_coefficient_mJ_per_K2_per_mol_of_atoms": 1.46, "density_g_per_cm3": 7.43, "volume_Å3_per_atom": 27.7, "magnetic_order": "none", "dimensions_of_bonding": 3, "is_polar": false, "nearest_neighbours_Å": {"La–Rh": 2.85}, "neighbours": {"La1": "4 Rh at 2.86 Å and 12 La (4 at 3.99, 6 at 4.06 and 2 at 4.10 Å) [2 more Rh at 4.06 Å]", "La2": "5 Rh (2 at 2.88, 2 at 3.05 and 1 at 3.18 Å) and 5 La (1 at 3.68, 2 at 3.80 and 2 at 3.84 Å)", "La3": "5 Rh (1 at 2.87, 2 at 2.91 and 2 at 3.27 Å) and 9 La at 3.68 to 4.10 Å", "La4": "4 Rh (2 at 2.85, 1 at 2.89 and 1 at 2.90 Å) and 8 La at 3.84 to 4.07 Å", "Rh1 and Rh3": "6 La at 2.86 to 2.91 Å [octahedron, angles 84 to 96°]", "Rh2": "7 La at 2.85 to 3.27 Å"}, "lowest_mixture_of_other_formulas": [{"formula": "La4Rh3", "space_group": "I-43d", "share_of_atoms": 0.778, "formation_energy_eV_per_atom": -0.736, "structure_is_from": "the Materials Project"}, {"formula": "La5Rh3", "space_group": "P-1", "share_of_atoms": 0.222, "formation_energy_eV_per_atom": -0.67, "structure_is_from": "Alexandria"}], "energy_above_that_mixture_meV_per_atom": 20}, "structure": {"cell": {"a": 13.669, "b": 4.06, "c": 12.455, "beta": 105.9}, "sites": [["La", "2a", 0, 0, 0], ["La", "4i", 0.1552, 0, 0.5525], ["La", "4i", 0.2385, 0, 0.86], ["La", "4i", 0.4578, 0, 0.7148], ["Rh", "2d", 0, 0.5, 0.5], ["Rh", "4i", 0.1934, 0, 0.3121], ["Rh", "4i", 0.386, 0, 0.074]], "relaxed_in": "r²SCAN", "before_relaxation": {"source": "a calculated one from the Alexandria database", "space_group": "C2/m", "cell": {"a": 13.685, "b": 4.071, "c": 12.491, "beta": 105.7}, "sites": [["La", "2a", 0, 0, 0], ["La", "4i", 0.1561, 0, 0.5521], ["La", "4i", 0.2396, 0, 0.859], ["La", "4i", 0.4603, 0, 0.7148], ["Rh", "2d", 0, 0.5, 0.5], ["Rh", "4i", 0.1943, 0, 0.3112], ["Rh", "4i", 0.3851, 0, 0.0747]]}}, "notes_on_the_results": {"notes": ["No lower state came from starting with parallel spins."]}, "run_times": {"relaxation_and_ground_state": ["The learned potential PET-MAD, first guess at the structure, which DFT may not use (12 atoms): 11 s on 4 vCPUs (AMD EPYC).", "r²SCAN single point, 2 runs (12 atoms): 24 s (120 k-points, light settings) and 27 s (36 k-points, spin-polarised) on 4 vCPUs (AMD EPYC).", "r²SCAN single point, 3 runs (12 atoms): from 13 s (120 k-points, spin-polarised, light settings) to 17 s (288 k-points) on 16 vCPUs (AMD EPYC), summing to 45 s.", "r²SCAN relaxation (12 atoms, 120 k-points, 5 steps): 14 s on 16 vCPUs (AMD EPYC).", "r²SCAN single point with band energies (12 atoms, 150 k-points, bands at 236 k-points): 30 s on 16 vCPUs (AMD EPYC).", "Together these used 28 vCPU-minutes."]}}